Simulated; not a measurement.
{"formula": "In2Sn2O7", "space_group": "Fd-3m", "property": "phonon spectrum", "method": {"name": "harmonic phonons by finite displacements in r²SCAN", "program": "Our DFT code for the forces and phonopy 4.13 for the interpolation, with our own scripts for the force constants and sums", "known_error": "In our tests of r²SCAN, 11 of 136 crystals with a measured structure had an imaginary mode, and in 7 crystals whose lowest mode was at 20i to 73i cm⁻¹, VASP's lay within 9 cm⁻¹ of it."}, "notes": ["The force constants are from frozen waves at 3 distinct wavevectors, on a superlattice that is at least 14 Å across.", "The LO–TO splitting is from Born charges and ε∞ found by perturbation theory in our DFT code with r²SCAN.", "The zone's boundary is listed only where a wave doubles the cell.", "The dispersion's lines are in the reciprocal axes of the conventional cell, and run from Γ up to the wave that doubles the primitive cell. A point with * is interpolated, which is least sure for the lowest branches, and can make a real mode imaginary. At ζ = 0 the longitudinal modes have their shift for that direction.", "A negative frequency is an imaginary one.", "The values leave out spin–orbit coupling.", "The remaining notes are on the crystal's structure and ground state.", "The gap of an oxide of Zn, Cd, In or tetravalent Sn in r²SCAN is often half the real one."], "caution": "Some of these results are doubtful; see the notes after them.", "structure": {"origin_choice": 2, "cell": {"a": 10.235}, "sites": [["In", "16c", 0, 0, 0], ["Sn", "16d", 0.5, 0.5, 0.5], ["O", "8a", 0.125, 0.125, 0.125], ["O", "48f", 0.4087, 0.125, 0.125]], "relaxed_in": "r²SCAN", "starting_structure": "a calculated one from the Alexandria database"}, "values": {"has_imaginary_modes": true, "most_imaginary_frequency_cm-1": -100, "most_imaginary_at": "X", "highest_frequency_cm-1": 805, "optical_frequencies_at_gamma_cm-1": [49, 49, 49, 80, 80, 80, 104, 104, 138, 138, 138, 157, 157, 164, 164, 164, 164, 164, 164, 200, 200, 200, 238, 252, 252, 252, 261, 261, 261, 277, 304, 304, 338, 338, 338, 359, 359, 359, 362, 362, 362, 428, 428, 446, 465, 465, 465, 481, 497, 497, 497, 600, 600, 600, 660, 660, 660, 753, 753, 753, 783, 783, 783], "frequencies_at_zone_boundary_cm-1": {"X": [-100, -100, 48, 48, 75, 75, 82, 82, 129, 129, 130, 130, 132, 132, 145, 145, 148, 148, 149, 149, 172, 172, 178, 178, 220, 220, 232, 232, 258, 258, 280, 280, 287, 287, 322, 322, 338, 338, 356, 356, 368, 368, 395, 395, 444, 444, 452, 452, 452, 452, 497, 497, 524, 524, 590, 590, 657, 657, 688, 688, 737, 737, 755, 755, 805, 805], "L": [4, 4, 47, 47, 49, 77, 77, 89, 89, 105, 117, 119, 119, 123, 123, 129, 129, 149, 179, 179, 180, 190, 193, 193, 208, 214, 239, 239, 252, 277, 279, 284, 284, 313, 313, 331, 352, 352, 356, 356, 380, 391, 392, 392, 400, 400, 459, 459, 467, 469, 499, 504, 504, 526, 601, 609, 609, 674, 674, 706, 723, 723, 753, 794, 794, 794]}, "dispersion_cm-1": {"(ζ, 0, 0)": {"ζ = 0": [0, 0, 0, 49, 49, 49, 80, 80, 104, 104, 107, 138, 138, 142, 157, 157, 164, 164, 164, 164, 164, 164, 200, 200, 234, 238, 253, 253, 253, 261, 261, 264, 277, 304, 304, 338, 338, 338, 359, 359, 362, 362, 362, 428, 428, 446, 451, 465, 465, 481, 497, 497, 497, 508, 600, 600, 600, 660, 660, 717, 753, 753, 753, 783, 783, 783], "ζ = 1/2*": [32, 32, 48, 48, 60, 64, 64, 79, 98, 102, 113, 113, 131, 138, 138, 144, 146, 151, 164, 174, 174, 185, 185, 193, 218, 226, 237, 254, 263, 263, 270, 275, 275, 275, 339, 339, 343, 348, 348, 351, 367, 369, 369, 417, 419, 439, 452, 458, 458, 477, 498, 498, 510, 518, 595, 595, 628, 659, 659, 730, 736, 743, 743, 775, 796, 796], "ζ = 1": [-100, -100, 48, 48, 75, 75, 82, 82, 129, 129, 130, 130, 132, 132, 145, 145, 148, 148, 149, 149, 172, 172, 178, 178, 220, 220, 232, 232, 258, 258, 280, 280, 287, 287, 322, 322, 338, 338, 356, 356, 368, 368, 395, 395, 444, 444, 452, 452, 452, 452, 497, 497, 524, 524, 590, 590, 657, 657, 688, 688, 737, 737, 755, 755, 805, 805]}, "(ζ, ζ, 0)": {"ζ = 0": [0, 0, 0, 49, 49, 49, 80, 80, 104, 104, 107, 138, 138, 142, 157, 157, 164, 164, 164, 164, 164, 164, 200, 200, 234, 238, 253, 253, 253, 261, 261, 264, 277, 304, 304, 338, 338, 338, 359, 359, 362, 362, 362, 428, 428, 446, 451, 465, 465, 481, 497, 497, 497, 508, 600, 600, 600, 660, 660, 717, 753, 753, 753, 783, 783, 783], "ζ = 1/2*": [-48, 45, 52, 55, 65, 74, 76, 77, 85, 106, 110, 110, 125, 127, 128, 142, 150, 156, 157, 159, 172, 191, 199, 204, 213, 218, 224, 244, 246, 267, 275, 288, 288, 307, 309, 343, 344, 350, 356, 361, 362, 371, 383, 405, 414, 426, 448, 460, 465, 469, 493, 503, 512, 525, 593, 608, 618, 676, 676, 695, 728, 740, 745, 782, 796, 802], "ζ = 1": [-100, -100, 48, 48, 75, 75, 82, 82, 129, 129, 130, 130, 132, 132, 145, 145, 148, 148, 149, 149, 172, 172, 178, 178, 220, 220, 232, 232, 258, 258, 280, 280, 287, 287, 322, 322, 338, 338, 356, 356, 368, 368, 395, 395, 444, 444, 452, 452, 452, 452, 497, 497, 524, 524, 590, 590, 657, 657, 688, 688, 737, 737, 755, 755, 805, 805]}, "(ζ, ζ, ζ)": {"ζ = 0": [0, 0, 0, 49, 49, 49, 80, 80, 104, 104, 107, 138, 138, 142, 157, 157, 164, 164, 164, 164, 164, 164, 200, 200, 234, 238, 253, 253, 253, 261, 261, 264, 277, 304, 304, 338, 338, 338, 359, 359, 362, 362, 362, 428, 428, 446, 451, 465, 465, 481, 497, 497, 497, 508, 600, 600, 600, 660, 660, 717, 753, 753, 753, 783, 783, 783], "ζ = 1/4*": [43, 43, 48, 59, 59, 73, 73, 81, 86, 86, 124, 124, 126, 126, 133, 133, 153, 165, 165, 169, 169, 195, 195, 199, 220, 228, 236, 236, 253, 268, 271, 271, 280, 311, 311, 335, 352, 352, 357, 357, 360, 371, 371, 417, 417, 428, 454, 462, 462, 479, 496, 500, 500, 518, 600, 605, 605, 665, 665, 711, 738, 738, 753, 789, 790, 790], "ζ = 1/2": [4, 4, 47, 47, 49, 77, 77, 89, 89, 105, 117, 119, 119, 123, 123, 129, 129, 149, 179, 179, 180, 190, 193, 193, 208, 214, 239, 239, 252, 277, 279, 284, 284, 313, 313, 331, 352, 352, 356, 356, 380, 391, 392, 392, 400, 400, 459, 459, 467, 469, 499, 504, 504, 526, 601, 609, 609, 674, 674, 706, 723, 723, 753, 794, 794, 794]}}, "density_of_states": {"bin_width_cm-1": 50, "percent_of_modes": [3, 9, 12, 10, 7, 8, 7, 8, 5, 8, 4, 2, 2, 3, 5, 4, 2], "percent_imaginary": 1.7}, "mean_frequency_cm-1": null, "zero_point_energy_meV_per_atom": null, "vibrational_entropy_J_per_K_mol_atoms": null, "isochoric_heat_capacity_J_per_K_mol_atoms": null}, "ground_state": {"method": "r²SCAN", "program": "our DFT code", "energy_above_hull_meV_per_atom": 100, "magnetic_order": "none"}, "notes_on_the_results": {"notes": ["There are imaginary modes at 1 of the 3 wavevectors that were calculated. The lowest calculated mode is 100i cm⁻¹ at X. It has 79% of its kinetic energy on O and 19% on Sn. O moves furthest. So the crystal would distort at 0 K, unless zero-point motion prevents it. Heat can make such a structure stable, which harmonic phonons can't show.", "The optical frequencies at Γ are without the shift of the longitudinal modes, which takes none above the highest.", "The sums over the modes don't count as values, since they need every mode to be real. With every imaginary mode, which is 1.7% of all, taken as a real one of the same size, the sums over the zone give a mean frequency of 336 cm⁻¹, a zero-point energy of 62.4 meV per atom, and at 298 K an entropy of 22.8 and a heat capacity of 19.5 J/(K·mol of atoms). The lowest gap in the spectrum runs from 482 to 492 cm⁻¹."]}, "run_times": {"this_property": ["Our DFT code, r²SCAN single point (22 atoms, 128 k-points): 11 s on 4 vCPUs (AMD EPYC).", "Our DFT code, r²SCAN single point, 19 runs: from 17 s (22 atoms, 128 k-points) to 60 s (44 atoms, 64 k-points) on 16 vCPUs (AMD EPYC), summing to 12 min.", "Our DFT code, r²SCAN DFPT permittivity and Born charges with their ground state (22 atoms, 5×5×5 k-mesh, further k-points of its own for the field's response): 53 s on 16 vCPUs (AMD EPYC).", "phonopy, phonon spectrum and thermal properties from given force constants (22 atoms): 5 s on 4 vCPUs (AMD EPYC).", "phonopy, phonon density of states from given force constants (22 atoms): 3 s on 4 vCPUs (AMD EPYC).", "phonopy, phonon dispersion from given force constants (22 atoms): 2 s on 4 vCPUs (AMD EPYC).", "Together these used 3.5 vCPU-hours."]}}